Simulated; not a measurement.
{"formula": "CsK4CuAs2", "space_group": "P6_3/mmc", "property": "effective masses", "method": {"name": "r²SCAN+rVV10 without spin–orbit coupling or phonons, as the bare bands' conductivity masses, averaged over each edge's carriers at 300 K", "program": "The DFT code and BoltzTraP2 26.3.1", "known_error": "We have no test on bands as narrow as its holes', whose masses depend strongly on the functional, and whose real carriers often hop as small polarons, while in our tests the electrons' masses of 12 semiconductors were 8% off HSE06's."}, "notes": ["A carrier's mass is the harmonic mean over directions.", "The distance to the next band is the least at one k-point, among the states within 0.1 eV of the edge.", "Coordinates of k are in the reciprocal axes of the conventional cell."], "caution": "Some of these results are doubtful; see the notes after them.", "values": {"electron_mass_mₑ": 0.26, "electron_masses_by_direction_mₑ": {"in the ab plane": 0.32, "along c": 0.19}, "electron_density_of_states_mass_mₑ": 0.26, "effective_density_of_conduction_states_at_300_K_per_cm3": 3.3e+18, "conduction_bottom_at": "Γ", "distance_to_the_next_conduction_band_eV": 0.82, "hole_mass_mₑ": 7.7, "hole_masses_by_direction_mₑ": {"in the ab plane": 6.8, "along c": 11}, "hole_density_of_states_mass_mₑ": 17, "effective_density_of_valence_states_at_300_K_per_cm3": 1.7e+21, "valence_top_at": "M", "distance_to_the_next_valence_band_eV": 0.0}, "structure": {"cell": {"a": 5.792, "c": 18.66}, "sites": [["Cs", "2c", "1/3", "2/3", 0.25], ["K", "4e", 0, 0, 0.1431], ["K", "4f", "1/3", "2/3", 0.0489], ["Cu", "2d", "1/3", "2/3", 0.75], ["As", "4f", "1/3", "2/3", 0.6257]], "relaxed_in": "r²SCAN+rVV10", "starting_structure": "a calculated one, made by putting other elements into a structure from the Materials Project or the Crystallography Open Database and relaxing it with the learned potential PET-OMat"}, "ground_state": {"method": "r²SCAN+rVV10", "program": "dft", "energy_above_hull_meV_per_atom": 5, "magnetic_order": "none"}, "notes_on_the_results": {"notes": ["HSE06 puts the valence top near k = (0.4, 0, 0), so the holes' masses may differ from these.", "With spin–orbit coupling the valence top is at Γ, so the holes' masses may differ from these.", "The remaining notes are on the crystal's structure and ground state.", "At its size, the gap in r²SCAN+rVV10 is typically 20 to 40% too narrow, by our tests, and can be under half the real one."]}, "run_times": {"this_property": ["r²SCAN+rVV10 single point with band energies, 5 runs (16 atoms, 54 k-points): from 15 s (bands at 16 k-points) to 2.6 min (bands at 320 k-points) on 16 vCPUs (Intel Xeon), summing to 4.6 min.", "r²SCAN+rVV10 single point with band energies, 2 runs (16 atoms, 54 k-points): 24 s (bands at 1 k-point) and 27 s (bands at 3 k-points) on 4 vCPUs (Intel Xeon).", "BoltzTraP2, band interpolation and Boltzmann transport (16 atoms, 6 bands, 105 irreducible k-points): 14 s on 4 vCPUs (AMD EPYC).", "Together these used 78 vCPU-minutes."]}}